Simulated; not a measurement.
{"formula": "CoPt7", "space_group": "Fm-3m", "property": "electric field gradients and quadrupole couplings", "method": {"name": "r²SCAN", "program": "dft", "known_error": "These runs use the DFT code's usual PAW data, as the ground state did."}, "notes": ["The gradients are for atoms at rest. Vzz is the tensor's principal value of largest size. A site's number counts its element's sites in the structure's order.", "Spin–orbit coupling is left out, which can move the gradients at and beside Pt. In our tests it moved some heavy elements' by next to nothing, and Bi's in Bi₂Se₃ by over half.", "The gradients are those of the magnetic state, whose order, uneven filling of the orbitals or slight distortion can give a site a gradient or an asymmetry that the structure's symmetry forbids. Where it makes a site's atoms differ, the largest is given.", "The remaining notes are on the crystal's structure and ground state.", "r²SCAN puts the magnetic metals Cr, Fe and Co too low in energy beside many of their compounds, so one that has been made can seem unstable, most of all where that element is among its competing phases.", "r²SCAN can give a metal moments that are too large, or that the real one lacks, and can choose the wrong order."], "values": {"sites": {"Co": {"Vzz_1e21_V_per_m2": 0.0}, "Pt1": {"Vzz_1e21_V_per_m2": 0.0}, "Pt2": {"Vzz_1e21_V_per_m2": 3.95, "asymmetry": 0.03, "Vzz_axis": "along ⟨110⟩ (towards a neighbouring Co)"}}}, "structure": {"cell": {"a": 7.821}, "sites": [["Co", "4a", 0, 0, 0], ["Pt", "4b", 0.5, 0.5, 0.5], ["Pt", "24d", 0, 0.25, 0.25]], "relaxed_in": "r²SCAN", "starting_structure": "a calculated one from the Alexandria database"}, "ground_state": {"method": "r²SCAN", "program": "dft", "energy_above_hull_meV_per_atom": 3, "magnetic_order": "ferromagnetic"}, "notes_on_the_results": {"notes": ["By Löwdin's projections in the DFT code, Pt2's d orbitals hold 8.97 electrons, and dxy + dx²−y² − (dxz + dyz)/2 − dz² is −0.06, with z along the axis of Vzz. These counts move charge from anions to cations, so they compare only between sites with like neighbours, and to about 0.03 electron. A positive imbalance makes Vzz more positive, but uneven p orbitals, which aren't counted, often outweigh it.", "The gradient at Pt2 is what is left of large parts that cancel.", "We haven't compared a gradient at Pt2 with measurement, so the known error doesn't cover it."]}, "run_times": {"this_property": ["r²SCAN single point with electric field gradients, 3 runs (8 atoms, 15×15×15 k-mesh, spin-polarised): 1.9 to 4.5 min each on 4 vCPUs (Intel Xeon), summing to 9.0 min.", "r²SCAN search for the lowest filling of the orbitals with electric field gradients (8 atoms, 15×15×15 k-mesh, spin-polarised): 4.2 min on 4 vCPUs (Intel Xeon).", "r²SCAN single point with electric field gradients on a coarser k-mesh as a check (8 atoms, 12×12×12 k-mesh, spin-polarised): 69 s on 4 vCPUs (Intel Xeon).", "r²SCAN single point (8 atoms, 9×9×9 k-mesh, spin-polarised): 22 s on 4 vCPUs (AMD EPYC).", "Together these used 59 vCPU-minutes."]}}